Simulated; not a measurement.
{"formula": "AgGaTeSe", "space_group": "I2_12_12_1", "property": "electronic permittivity and Born charges", "method": {"name": "HSE06 perturbation theory, with the ions held, on the structure from r²SCAN+rVV10", "program": "dft", "known_error": "In our tests of HSE06 on 19 crystals without moments, the electronic permittivity was typically 2% from the measured one, and at worst 35% too low."}, "notes": ["Those differ slightly, which adds to the error of any difference between the runs, and can by itself fail a check.", "The indices and the reflectance, at normal incidence, hold well below the gap and above the vibrations, and the polarisability is by Clausius and Mossotti's relation. A single permittivity is a mean over directions, and the single index and the reflectance follow from the mean electronic permittivity. The principal indices are listed lowest first, and the birefringence is their spread.", "Tensors have x along a and y in the plane of a and b, and a Born tensor is that of the atom at its site's listed position, with a row for each direction of the field.", "The structure's stability wasn't tested in HSE06.", "The values leave out spin–orbit coupling.", "The remaining notes are on the crystal's structure and ground state.", "r²SCAN+rVV10 puts Cu's and Ag's filled d levels too high, so such a compound's gap is typically 0.6 to 1.1 eV too narrow, and can close.", "With spin–orbit coupling a gap in r²SCAN+rVV10 is usually too narrow, so it needn't be nearer the real one than the gap without."], "caution": "Some of these results are doubtful; see the notes after them.", "values": {"electronic_permittivity": 7.86, "refractive_index": 2.8, "principal_refractive_indices": [2.793, 2.803, 2.814], "birefringence": 0.021, "reflectance_below_the_gap": 0.225, "electronic_polarisability_Å3_per_formula_unit": 18.1, "electronic_permittivity_tensor": [[7.86, 0, 0], [0, 7.92, 0], [0, 0, 7.8]], "born_charges_e": [{"site": "Ag", "mean": 1.15, "tensor": [[1.22, -0.19, 0], [-0.09, 1.27, 0], [0, 0, 0.97]]}, {"site": "Ga", "mean": 2.68, "tensor": [[2.62, -0.37, 0], [0.33, 2.62, 0], [0, 0, 2.81]]}, {"site": "Te", "mean": -1.66, "tensor": [[-1.38, 0, 0], [0, -1.83, -0.61], [0, -0.47, -1.77]]}, {"site": "Se", "mean": -2.17, "tensor": [[-2.46, 0, -0.73], [0, -2.06, 0], [-0.68, 0, -2.0]]}]}, "structure": {"cell": {"a": 6.056, "b": 6.284, "c": 11.436}, "sites": [["Ag", "4c", 0, 0.25, 0.1086], ["Ga", "4c", 0, 0.25, 0.6192], ["Te", "4a", 0.7381, 0, 0.25], ["Se", "4b", 0.25, 0.9623, 0]], "relaxed_in": "r²SCAN+rVV10", "starting_structure": "a calculated one from the Materials Project"}, "ground_state": {"method": "r²SCAN+rVV10", "program": "dft", "energy_above_hull_meV_per_atom": 15, "magnetic_order": "none"}, "notes_on_the_results": {"notes": ["The field's first k-mesh was too coarse, so HSE06's response is from a finer one.", "Where the gap without exact exchange is narrow or closed, as it is here, HSE06's electronic permittivity can be far off."]}, "run_times": {"this_property": ["HSE06 single point (8 atoms, 36 k-points): 19 s on 16 vCPUs (AMD EPYC).", "HSE06 DFPT permittivity and Born charges with their ground state (8 atoms, 36 k-points): 23 min on 16 vCPUs (AMD EPYC).", "r²SCAN DFPT permittivity and Born charges with their ground state (8 atoms, 36 k-points): 3.5 min on 4 vCPUs (AMD EPYC).", "r²SCAN DFPT permittivity and Born charges with their ground state (8 atoms, 5×5×5 k-mesh, 7×7×7 k-mesh for the density and further k-points of its own for the field's response): 1.9 min on 16 vCPUs (AMD EPYC).", "HSE06 DFPT permittivity and Born charges with their ground state (8 atoms, 147 k-points, further k-points of its own for the field's response): 8.1 min on 32 vCPUs (AMD EPYC).", "Together these used 11 vCPU-hours."]}}